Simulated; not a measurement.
{"formula": "Y2Ge2O7", "space_group": "C2/m", "property": "electronic permittivity and Born charges", "method": {"name": "HSE06 perturbation theory, with the ions held, on the structure from r²SCAN", "program": "dft", "known_error": "In our tests of HSE06 on 19 crystals without moments, the electronic permittivity was typically 2% from the measured one, and at worst 35% too low."}, "notes": ["The indices and the reflectance, at normal incidence, hold well below the gap and above the vibrations, and the polarisability is by Clausius and Mossotti's relation. A single permittivity is a mean over directions, and the single index and the reflectance follow from the mean electronic permittivity. The principal indices are listed lowest first, and the birefringence is their spread.", "Tensors have x along a and y in the plane of a and b, and a Born tensor is that of the atom at its site's listed position, with a row for each direction of the field. An element's sites are numbered in the structure's order.", "The structure's stability wasn't tested in HSE06.", "The remaining notes are on the crystal's structure and ground state.", "The gap in r²SCAN is typically 20 to 30% too narrow, by our tests."], "structure": {"cell": {"a": 7.004, "b": 9.136, "c": 4.956, "beta": 102.1}, "sites": [["Y", "4g", 0, 0.3058, 0], ["Ge", "4i", 0.2286, 0, 0.4104], ["O", "2c", 0, 0, 0.5], ["O", "4i", 0.3972, 0, 0.7241], ["O", "8j", 0.2399, 0.1578, 0.2139]], "relaxed_in": "r²SCAN", "starting_structure": "a calculated one from the Alexandria database"}, "values": {"electronic_permittivity": 3.13, "refractive_index": 1.77, "principal_refractive_indices": [1.749, 1.769, 1.79], "birefringence": 0.042, "reflectance_below_the_gap": 0.077, "electronic_polarisability_Å3_per_formula_unit": 15.4, "electronic_permittivity_tensor": [[3.2, 0, 0.03], [0, 3.13, 0], [0.03, 0, 3.06]], "born_charges_e": [{"site": "Y", "mean": 3.74, "tensor": [[3.96, 0, 0.13], [0, 3.85, 0], [0.16, 0, 3.4]]}, {"site": "Ge", "mean": 3.55, "tensor": [[3.82, 0, -0.1], [0, 3.26, 0], [-0.13, 0, 3.57]]}, {"site": "O1", "mean": -2.05, "tensor": [[-3.49, 0, 0.62], [0, -1.23, 0], [0.6, 0, -1.42]]}, {"site": "O2", "mean": -2.12, "tensor": [[-1.72, 0, -0.63], [0, -2.06, 0], [-0.52, 0, -2.57]]}, {"site": "O3", "mean": -2.07, "tensor": [[-2.16, 0.11, 0.15], [0.24, -2.22, 0.76], [0.09, 0.72, -1.84]]}]}, "measured": ["Measured on Y2Ge2O7 (P41212): refractive index 1.84."], "ground_state": {"method": "r²SCAN", "program": "dft", "energy_above_hull_meV_per_atom": 23, "magnetic_order": "none"}, "notes_on_the_results": {"notes": ["The remaining notes are on the crystal's structure and ground state.", "The crystal lies 23 meV per atom above another structure of this formula, one from the Materials Project in space group Fd-3m.", "Another structure of this formula, a measured one (COD 2016209) in space group P4_32_12, lies 14 meV per atom below the crystal."]}, "run_times": {"this_property": ["HSE06 single point (11 atoms, 16 k-points): 8 s on 16 vCPUs (AMD EPYC).", "HSE06 DFPT permittivity and Born charges with their ground state (11 atoms, 16 k-points, further k-points of its own for the field's response): 31 s on 16 vCPUs (AMD EPYC).", "Together these used 10 vCPU-minutes."]}}